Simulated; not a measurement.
{"formula": "Rh5Al6", "space_group": "Immm", "property": "orbital make-up of the electronic states", "method": {"name": "r²SCAN, with Löwdin's projections of the states", "program": "our DFT code", "known_error": "In our tests on 61 crystals, our DFT code and VASP agreed within 0.05 eV on a centre and 1 point on a share nine times in ten, but another choice of orbitals often changes a share by 10 to 60% of itself, and typically moves a centre by 0.1 eV, or by 0.3 for an early metal's d and 0.7 for a metal's p."}, "notes": ["Our DFT code projects the states on free atoms' orbitals, made orthogonal by Löwdin's method, and our own script averages over energy, so counts and shares are approximate.", "A shell's centre is the mean energy of the middle 80% of its filled states, over all its element's atoms, and its marks are the means around their 10% and 90% points. Its count includes its share of the bonds, so a formally empty shell has one too.", "Energies are from the Fermi level, and states are counted down to −12 eV, or −17 for Al 3p. A shell may have gaps between its marks, so its centre is a mean and needn't be a level. Weight in a distant band can pull a mark far out, and the centre too.", "Densities of states are of both spins, and are converged to about 5%, except beside narrow peaks and in dips. Those at the Fermi level are averaged over about 0.1 eV, so beside a steep edge they take in its tail.", "The rest of the states lies in shells that aren't named, such as most elements' outer s, or in no orbital, as between the atoms. Most metals' empty p shells aren't projected on, so their neighbours' counts and shares take in part of that weight."], "values": {"filled_shells": {"Rh 4d": {"electrons_per_atom": 8.5, "centre_eV": -3.25, "lower_mark_eV": -5.6, "upper_mark_eV": -1.6}, "Al 3p": {"electrons_per_atom": 2.0, "centre_eV": -4.24, "lower_mark_eV": -7.7, "upper_mark_eV": -1.1}}, "states_at_the_fermi_level_per_eV_per_atom": 0.29, "mean_states_per_eV_per_atom_in_ranges_from_the_fermi_level": {"−1.5 to 0 eV": 0.29, "−0.3 to 0 eV": 0.28, "0 to 0.3 eV": 0.28, "0 to 1.5 eV": 0.33}, "shares_at_the_fermi_level_percent": {"Rh 4d": 48, "Al 3p": 42, "the rest": 10}, "states_at_the_fermi_level_per_eV_per_atom_of_its_element": {"Rh 4d": 0.31, "Al 3p": 0.22}}, "structure": {"cell": {"a": 4.212, "b": 5.816, "c": 12.64}, "sites": [["Rh", "2a", 0, 0, 0], ["Rh", "4i", 0, 0, 0.3292], ["Rh", "4j", 0.5, 0, 0.1619], ["Al", "4h", 0, 0.2344, 0.5], ["Al", "8l", 0, 0.2576, 0.1632]], "relaxed_in": "r²SCAN", "starting_structure": "a calculated one from the Alexandria database"}, "ground_state": {"method": "r²SCAN", "program": "our DFT code", "energy_above_hull_meV_per_atom": 24, "magnetic_order": "none"}, "notes_on_the_results": {"notes": ["Within 1.5 eV of the Fermi level the density of states, per eV and atom and averaged over about 0.1 eV, is highest (0.58) at the lower end of that range. Within 1.5 eV of the Fermi level it is lowest (0.22) at −0.95 eV."]}, "run_times": {"this_property": ["Our DFT code, r²SCAN single point with density of states (11 atoms, 9×9×9 k-mesh, 17×17×17 k-mesh for the density of states): 37 s on 16 vCPUs (AMD EPYC)."]}}